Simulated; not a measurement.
{"formula": "La5CuBi3", "space_group": "P6_3/mcm", "property": "magnetic moments under pressure", "method": {"name": "r²SCAN+rVV10, from cells of slightly less and more volume with the shape and atoms relaxed, at 0 K", "program": "dft", "known_error": "In our tests of r²SCAN on three strongly magnetic metals, the net moment's fall with pressure was within 12% of the measured one in two of them, but three times too small in YFe₂, and in 29 crystals whose d ln m/d ln V was 1 or more, another meta-GGA found no magnetic order in half, and typically differed by a factor of two in the rest."}, "notes": ["The values leave out spin–orbit coupling."], "caution": "Some of these results are doubtful; see the notes after them.", "values": {"log_moment_slope_with_log_volume": 2.76, "hydrostatic_bulk_modulus_GPa": 54.0}, "structure": {"cell": {"a": 9.789, "c": 6.744}, "sites": [["La", "4d", "1/3", "2/3", 0], ["La", "6g", 0.2552, 0, 0.25], ["Cu", "2b", 0, 0, 0], ["Bi", "6g", 0.6157, 0, 0.25]], "relaxed_in": "r²SCAN+rVV10", "starting_structure": "a calculated one from the Materials Project"}, "ground_state": {"method": "r²SCAN+rVV10", "program": "dft", "energy_above_hull_meV_per_atom": 29, "magnetic_order": "ferromagnetic"}, "notes_on_the_results": {"notes": ["With 2% less and more volume (steps of 0.02 in ln V), and the shape and atoms relaxed, in the same magnetic order, the pressure changes by +1.14 and −1.02 GPa, which is a bulk modulus of 54.0 GPa. Each 1% of volume changes a by 0.26% and c by 0.48%.", "The integral of the spin density's size, which is 0.32 μB per atom, changes by −4.35% when squeezed and by +6.67% when stretched, so d ln m/d ln V is 2.76. The net moment changes by −0.105 and +0.166 μB per formula unit.", "Its elastic constants didn't settle whether the structure is mechanically stable, and these results are for it with its symmetry kept.", "The remaining notes are on the crystal's structure and ground state.", "DFT often gives a metal weak moments that the real one lacks, so this one's may not be real."]}, "run_times": {"this_property": ["r²SCAN+rVV10 relaxation in a fixed cell, 5 runs (18 atoms, 200 k-points, spin-polarised): from 67 s (1 step) to 1.8 min (3 steps) on 16 vCPUs (AMD EPYC), summing to 7.7 min."]}}